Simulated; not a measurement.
{"formula": "YCrW2O8", "space_group": "P2/c", "property": "magnetic ground state among collinear orders", "method": {"name": "r²SCAN+U (U = 1 eV on Cr and 3 eV on W)", "program": "dft", "known_error": "On oxides and halides with a U in our tests, it told rightly whether a magnet has a net moment or is an antiferromagnet in 158 of 184, missed measured ordered moments by 0.3 μB on average, and gave an order to 10 of 11 that really have none. Its competing phases and elements may have used any of our builds. Put on one zero, their energies agreed within 0.13 meV per atom in nine of ten, but about one magnetic run in fifty ended in another state."}, "notes": ["The moments are spins alone, and a site's is that within a sphere whose radius is about 0.4 of its atom's shortest bond. That holds only a third to three quarters of a 4d or 5d ion's spin.", "The values with spin–orbit coupling rest on a further run, with no atom moved and the spins started along c. All the others leave it out.", "The gap in r²SCAN+U may be too narrow, but a U on Mo or W can also open a gap in a crystal that is really a metal.", "The magnetic orders were compared without spin–orbit coupling, which is strong on W, and can change which is lowest."], "caution": "Some of these results are doubtful; see the notes after them.", "structure": {"cell": {"a": 5.201, "b": 5.598, "c": 10.793, "beta": 116.23}, "sites": [["Y", "2e", 0, 0.1704, 0.25], ["Cr", "2f", 0.5, 0.8261, 0.25], ["W", "4g", 0.2441, 0.3333, 0.9965], ["O", "4g", 0.1765, 0.3992, 0.616], ["O", "4g", 0.2555, 0.1082, 0.1252], ["O", "4g", 0.2773, 0.1474, 0.8565], ["O", "4g", 0.3288, 0.3802, 0.4083]], "relaxed_in": "r²SCAN+U (U = 1 eV on Cr and 3 eV on W)", "starting_structure": "a calculated one from the Materials Project"}, "values": {"magnetic_order": "ferromagnetic", "kind_of_order_is_decided_in_this_method": true, "net_moment_μB_per_formula_unit": 5.0, "magnetisation_T": 0.41, "site_moments_μB": {"Cr": 2.56, "W": 0.41}, "with_spin_orbit": {"sizes_of_spin_moments_μB": {"Cr": 2.56, "W": 0.41}, "net_spin_moment_μB_per_formula_unit": 4.96}, "without_it_on_the_same_k_points": {"sizes_of_spin_moments_μB": {"Cr": 2.56, "W": 0.41}, "net_spin_moment_μB_per_formula_unit": 5.0}, "list_of_orders": [{"order": "parallel spins", "energy_meV_per_magnetic_atom": 0}, {"order": "spins opposed in none of the W–W pairs at 3.18 Å, none at 3.22 Å, none of the Cr–W pairs at 3.57 Å and all at 3.76 Å", "energy_meV_per_magnetic_atom": 4.4}, {"order": "spins opposed in none of the W–W pairs at 3.18 Å, all at 3.22 Å, all of the Cr–W pairs at 3.57 Å and none at 3.76 Å", "energy_meV_per_magnetic_atom": 8.5}, {"order": "Cr opposed to W (spins opposed in none of the W–W pairs at 3.18 Å, none at 3.22 Å, all of the Cr–W pairs at 3.57 Å and all at 3.76 Å)", "energy_meV_per_magnetic_atom": 47}]}, "ground_state": {"method": "r²SCAN+U", "program": "dft", "energy_above_hull_meV_per_atom": 82}, "notes_on_the_results": {"notes": ["By their coarse meshes of k-points, the list's energies can be several meV off.", "The pairs that O bridges at over 140° are Cr–O–W at 3.76 Å (143°).", "This is the lowest state found from 24 collinear starts. The list's distances and energies, per Cr or W atom, are from rougher runs with fewer k-points, on the structure relaxed from parallel spins. The list leaves out further states, from +8.5 up.", "The electrons with a U may settle in several states, and this is the lowest that a search found in this cell.", "A U works against bonds between atoms of Mo or W, and favours moments in their place. In our tests the U stretched the Mo–Mo pairs of four halides 0.6 to 0.7 Å beyond their measured lengths, which r²SCAN alone missed by 0.2 to 0.3. It stretched two other crystals' by 0.2, and left several as they were. In this crystal, atoms of Mo or W have moments, and their polyhedra share edges or faces. Not all such neighbours really bond. But if these do, their moments, their couplings and the gap may be false, and a form with shorter bonds may be more stable. An oxide may also seem much more stable than it is: of 36 with such moments, the U lowered the energy above the hull in 28, and by over 100 meV per atom in 11."]}}